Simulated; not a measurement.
{"formula": "K2UGeO6", "space_group": "P4_2/m", "property": "phonon spectrum", "method": {"name": "harmonic phonons by finite displacements in r²SCAN", "program": "Our DFT code for the forces and phonopy 4.13 for the interpolation, with our own scripts for the force constants and sums", "known_error": "In our tests of r²SCAN, 11 of 136 crystals with a measured structure had an imaginary mode, and in 7 crystals whose lowest mode was at 20i to 73i cm⁻¹, VASP's lay within 9 cm⁻¹ of it."}, "notes": ["The force constants are from frozen waves at 6 distinct wavevectors, on a superlattice that is at least 11 Å across.", "The LO–TO splitting is from Born charges and ε∞ found by perturbation theory in our DFT code with r²SCAN.", "The optical frequencies at Γ are without the shift of the longitudinal modes.", "The zone's boundary is listed only where a wave doubles the cell.", "The dispersion's lines are in the reciprocal axes of the conventional cell, and run from Γ up to the wave that doubles the primitive cell. A point with * is interpolated, which is least sure for the lowest branches, and can make a real mode imaginary. At ζ = 0 the longitudinal modes have their shift for that direction.", "A negative frequency is an imaginary one.", "The vibrations are calculated without spin–orbit coupling, which can shift them with such heavy atoms.", "The remaining notes are on the crystal's structure and ground state.", "Where empty 5f levels set the gap, that in r²SCAN can be far narrower than a hybrid functional's, and we haven't tested it against measurement.", "With spin–orbit coupling a gap in r²SCAN is usually too narrow, so it needn't be nearer the real one than the gap without."], "caution": "Some of these results are doubtful; see the notes after them.", "values": {"has_imaginary_modes": true, "most_imaginary_frequency_cm-1": -25, "most_imaginary_at": "M", "highest_frequency_cm-1": 881, "optical_frequencies_at_gamma_cm-1": [31, 41, 64, 64, 75, 75, 79, 79, 104, 124, 124, 131, 131, 141, 141, 151, 160, 161, 161, 192, 196, 196, 210, 210, 220, 220, 221, 221, 242, 259, 267, 272, 275, 300, 304, 304, 343, 351, 352, 366, 390, 390, 392, 400, 400, 649, 667, 667, 688, 688, 721, 752, 783, 806, 806, 835, 841], "highest_longitudinal_frequency_at_gamma_cm-1": 870, "frequencies_at_zone_boundary_cm-1": {"M": [-25, -25, 55, 61, 68, 68, 77, 78, 92, 109, 116, 116, 123, 123, 124, 134, 134, 137, 142, 142, 153, 170, 180, 194, 194, 196, 207, 216, 220, 224, 224, 254, 257, 257, 270, 270, 294, 296, 314, 323, 343, 359, 362, 365, 406, 406, 434, 434, 636, 658, 680, 680, 684, 684, 778, 784, 849, 853, 853, 861], "A": [13, 13, 58, 58, 63, 63, 79, 79, 89, 89, 110, 110, 121, 121, 136, 136, 136, 136, 148, 148, 167, 167, 196, 196, 201, 201, 209, 209, 218, 218, 228, 228, 247, 247, 273, 273, 303, 303, 318, 318, 351, 351, 362, 362, 404, 404, 434, 434, 648, 648, 680, 680, 684, 684, 781, 781, 853, 853, 855, 855], "X": [17, 22, 47, 60, 61, 65, 73, 74, 88, 94, 105, 118, 124, 127, 131, 139, 143, 146, 160, 162, 162, 175, 177, 178, 188, 195, 197, 201, 223, 230, 236, 242, 257, 266, 267, 293, 295, 304, 312, 321, 326, 353, 364, 387, 389, 410, 418, 429, 642, 661, 668, 680, 688, 722, 771, 780, 828, 837, 849, 881], "R": [22, 32, 50, 56, 60, 68, 70, 72, 87, 109, 110, 115, 120, 133, 134, 138, 143, 145, 148, 156, 158, 173, 184, 188, 192, 196, 206, 210, 212, 221, 223, 244, 258, 264, 267, 277, 301, 312, 314, 319, 339, 346, 366, 382, 394, 408, 420, 425, 653, 656, 668, 680, 689, 722, 768, 781, 828, 837, 852, 875], "Z": [34, 34, 46, 46, 50, 50, 67, 67, 69, 69, 83, 83, 123, 123, 136, 136, 145, 145, 160, 160, 173, 173, 189, 189, 190, 190, 219, 219, 223, 223, 229, 229, 270, 270, 279, 279, 304, 304, 341, 341, 356, 356, 387, 387, 391, 391, 399, 399, 667, 667, 688, 688, 733, 733, 778, 778, 806, 806, 838, 838]}, "dispersion_cm-1": {"(ζ, 0, 0)": {"ζ = 0": [0, 0, 0, 31, 41, 64, 71, 75, 75, 79, 83, 104, 124, 124, 131, 139, 141, 141, 151, 160, 161, 167, 192, 196, 196, 210, 216, 220, 220, 221, 234, 242, 259, 267, 272, 275, 300, 304, 317, 343, 351, 352, 366, 390, 390, 392, 400, 427, 649, 667, 667, 688, 721, 735, 752, 783, 806, 835, 841, 870], "ζ = 1/4*": [23, 31, 34, 39, 60, 68, 72, 77, 82, 83, 93, 103, 124, 129, 130, 137, 142, 144, 149, 158, 161, 168, 189, 191, 192, 203, 212, 212, 220, 222, 227, 247, 260, 266, 273, 283, 298, 311, 314, 319, 341, 352, 363, 388, 389, 408, 409, 428, 644, 667, 675, 681, 690, 728, 767, 781, 820, 837, 843, 875], "ζ = 1/2": [17, 22, 47, 60, 61, 65, 73, 74, 88, 94, 105, 118, 124, 127, 131, 139, 143, 146, 160, 162, 162, 175, 177, 178, 188, 195, 197, 201, 223, 230, 236, 242, 257, 266, 267, 293, 295, 304, 312, 321, 326, 353, 364, 387, 389, 410, 418, 429, 642, 661, 668, 680, 688, 722, 771, 780, 828, 837, 849, 881]}, "(ζ, ζ, 0)": {"ζ = 0": [0, 0, 0, 31, 41, 64, 71, 75, 75, 79, 83, 104, 124, 124, 131, 139, 141, 141, 151, 160, 161, 167, 192, 196, 196, 210, 216, 220, 220, 221, 234, 242, 259, 267, 272, 275, 300, 304, 317, 343, 351, 352, 366, 390, 390, 392, 400, 427, 649, 667, 667, 688, 721, 735, 752, 783, 806, 835, 841, 870], "ζ = 1/4*": [10, 26, 44, 46, 63, 67, 72, 75, 89, 97, 101, 107, 125, 126, 131, 131, 136, 147, 150, 157, 165, 166, 180, 186, 194, 200, 206, 215, 220, 221, 233, 248, 259, 263, 264, 287, 296, 307, 307, 331, 336, 354, 356, 376, 398, 408, 418, 433, 641, 674, 674, 675, 690, 702, 777, 780, 835, 842, 845, 871], "ζ = 1/2": [-25, -25, 55, 61, 68, 68, 77, 78, 92, 109, 116, 116, 123, 123, 124, 134, 134, 137, 142, 142, 153, 170, 180, 194, 194, 196, 207, 216, 220, 224, 224, 254, 257, 257, 270, 270, 294, 296, 314, 323, 343, 359, 362, 365, 406, 406, 434, 434, 636, 658, 680, 680, 684, 684, 778, 784, 849, 853, 853, 861]}, "(0, 0, ζ)": {"ζ = 0": [0, 0, 0, 41, 57, 64, 64, 75, 75, 79, 79, 104, 124, 124, 131, 131, 141, 141, 153, 160, 161, 161, 192, 196, 198, 210, 210, 220, 220, 221, 221, 242, 267, 272, 275, 288, 304, 304, 329, 343, 351, 366, 379, 390, 390, 392, 400, 400, 667, 667, 688, 688, 721, 752, 765, 783, 806, 806, 835, 841], "ζ = 1/4*": [19, 19, 35, 44, 56, 59, 59, 69, 69, 82, 82, 94, 124, 124, 134, 134, 143, 143, 155, 161, 165, 165, 187, 195, 201, 201, 207, 219, 219, 226, 226, 236, 268, 273, 274, 285, 304, 304, 334, 343, 352, 363, 382, 391, 391, 391, 399, 399, 667, 667, 688, 688, 724, 744, 771, 782, 806, 806, 836, 840], "ζ = 1/2": [34, 34, 46, 46, 50, 50, 67, 67, 69, 69, 83, 83, 123, 123, 136, 136, 145, 145, 160, 160, 173, 173, 189, 189, 190, 190, 219, 219, 223, 223, 229, 229, 270, 270, 279, 279, 304, 304, 341, 341, 356, 356, 387, 387, 391, 391, 399, 399, 667, 667, 688, 688, 733, 733, 778, 778, 806, 806, 838, 838]}}, "density_of_states": {"bin_width_cm-1": 50, "percent_of_modes": [5, 12, 13, 12, 11, 8, 8, 6, 5, 0, 0, 0, 1, 7, 1, 3, 4, 2], "percent_imaginary": 0.4}, "mean_frequency_cm-1": null, "zero_point_energy_meV_per_atom": null, "vibrational_entropy_J_per_K_mol_atoms": null, "isochoric_heat_capacity_J_per_K_mol_atoms": null}, "structure": {"cell": {"a": 5.772, "c": 9.747}, "sites": [["K", "2c", 0, 0.5, 0], ["K", "2e", 0, 0, 0.25], ["U", "2d", 0, 0.5, 0.5], ["Ge", "2f", 0.5, 0.5, 0.25], ["O", "4j", 0.2056, 0.1197, 0], ["O", "8k", 0.2657, 0.3852, 0.3447]], "relaxed_in": "r²SCAN", "starting_structure": "a calculated one from the Open Quantum Materials Database"}, "ground_state": {"method": "r²SCAN", "program": "our DFT code", "energy_above_hull_meV_per_atom": 0, "magnetic_order": "none"}, "notes_on_the_results": {"notes": ["There are imaginary modes at 1 of the 6 wavevectors that were calculated. The lowest calculated mode is 25i cm⁻¹ at M. It has 86% of its kinetic energy on K, and moves the atoms mostly along c. K moves furthest. So the crystal would distort at 0 K, unless zero-point motion prevents it. Heat can make such a structure stable, which harmonic phonons can't show.", "The sums over the modes don't count as values, since they need every mode to be real. With every imaginary mode, which is 0.4% of all, taken as a real one of the same size, the sums over the zone give a mean frequency of 312 cm⁻¹, a zero-point energy of 58.1 meV per atom, and at 298 K an entropy of 26.2 and a heat capacity of 20.0 J/(K·mol of atoms). The lowest gap in the spectrum runs from 435 to 636 cm⁻¹."]}, "run_times": {"this_property": ["Our DFT code, r²SCAN single point (20 atoms, 64 k-points): 22 s on 4 vCPUs (AMD EPYC).", "Our DFT code, r²SCAN single point, 81 runs: from 12 s (20 atoms, 64 k-points) to 41 s (40 atoms, 32 k-points) on 16 vCPUs (AMD EPYC), summing to 34 min.", "Our DFT code, r²SCAN DFPT permittivity and Born charges with their ground state (20 atoms, 75 k-points, 144-point k-mesh for the field's response in a reduced basis): 3.1 min on 16 vCPUs (AMD EPYC).", "phonopy, phonon spectrum and thermal properties from given force constants (20 atoms): 3 s on 4 vCPUs (AMD EPYC).", "phonopy, phonon density of states from given force constants (20 atoms): 2 s on 4 vCPUs (AMD EPYC).", "phonopy, phonon dispersion from given force constants (20 atoms): 2 s on 4 vCPUs (AMD EPYC).", "Together these used 9.9 vCPU-hours."]}}